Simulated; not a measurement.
{"formula": "LaNiIrO6", "space_group": "P312", "property": "core-level shift in X-ray photoemission", "of": {"line": "O 1s", "reference": "IrO₂, in space group 136"}, "method": {"name": "r²SCAN without a U or spin–orbit coupling, with a core electron taken out of one atom in a supercell of 72 atoms, and the valence electrons relaxed (ΔSCF). Our own script subtracts the reference crystal's result", "program": "VASP 6.6.1, with our DFT code and pydefect 0.10.1 for a charged supercell's images", "known_error": "Our only tests on magnets were ten lines of Fe, Co, Ni, NiO, Co₃Sn₂S₂, CuBi₂O₄ and VN (to which r²SCAN gives moments), of which divalent Cu's lay 1.5 eV below the measured one, and the others from 0.7 below to 0.4 above, while in ionic oxides without moments most lines were about 1 eV too high."}, "notes": ["The spins were started in the crystal's antiferromagnetic order, but without its U. The reference, IrO₂, is calculated with no moments allowed, so any shift includes what the moments themselves do.", "The hole leaves the supercell charged. The screening part includes a correction of +0.17 eV for its periodic images, with the electrons' permittivity of 8.7 to 15.4 that our DFT code gives in PBEsol+U.", "Counted from the valence band's top, as the known error's measurements of such crystals are too, a shift tells as much of that top as of the atom's charge. Counted from the Fermi level, as most spectra are, the line would lie higher by up to that top's real distance from the conduction band. The top is r²SCAN's, whose error differs between kinds of state, so a small shift between two crystals with unlike tops may be the functional's.", "A positive shift is a higher binding energy than the reference's. The initial-state part is from the level's depth in the ground state, and the screening part is positive where the hole is screened less well than in the reference. Satellites, vibrations and surfaces are left out.", "The level's depth is from the crystal's own cell, and the screening part from two runs of the supercell with the same settings, with the hole and without. There the hole's atom is a species of its own, and the others may have softer PAW files.", "The reference was calculated at its measured structure.", "The remaining notes are on the crystal's structure and ground state.", "With spin–orbit coupling a gap in r²SCAN+U is usually too narrow, so it needn't be nearer the real one than the gap without.", "The magnetic orders were compared without spin–orbit coupling, which is strong on Ir, and can change which is lowest.", "r²SCAN+U can choose the wrong magnetic order, or give one to a crystal that really has none."], "caution": "The crystal's structure or ground state is in some doubt; see the notes after the results.", "values": {"binding_energy_from_the_valence_band_top_eV": 528.36, "binding_energy_shift_eV": -1.64, "initial_state_part_eV": -1.82, "screening_part_eV": 0.18, "counted_from": "the valence band's top", "reference_counted_from": "the Fermi level"}, "structure": {"cell": {"a": 5.102, "c": 5.193}, "sites": [["La", "1a", 0, 0, 0], ["Ni", "1d", "1/3", "2/3", 0.5], ["Ir", "1f", "2/3", "1/3", 0.5], ["O", "6l", 0.3718, 0.0044, 0.7056]], "relaxed_in": "r²SCAN+U (U = 2.4 eV on Ni)", "starting_structure": "a calculated one from the Alexandria database"}, "ground_state": {"method": "r²SCAN+U", "program": "our DFT code", "energy_above_hull_meV_per_atom": 42, "magnetic_order": "antiferromagnetic", "kind_of_order_is_decided_in_this_method": false}, "notes_on_the_results": {"notes": ["The remaining notes are on the crystal's structure and ground state.", "The magnetic order is undecided, since the states that were compared may fill their orbitals differently.", "In its magnetic order, a distortion strains the crystal by up to 1.6% and shifts atoms by up to 0.06 Å, which is averaged out in the structure that is given.", "The crystal has moments on Ir, which has no U, and in our tests on such compounds the gap in r²SCAN+U was typically a third of HSE06's."]}, "run_times": {"this_property": ["Our DFT code, PBEsol+U DFPT permittivity and Born charges with their ground state (18 atoms, 150 k-points, further k-points of its own for the field's response, spin-polarised): 2.0 min on 16 vCPUs (AMD EPYC).", "pydefect, image-charge correction: 2 s on 4 vCPUs (AMD EPYC).", "Its runs, timed or not, include those on its reference."]}}